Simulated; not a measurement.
{"formula": "RbMo2O2F9", "space_group": "P2/c", "property": "spin–orbit splittings at the band edges", "method": {"name": "r²SCAN with spin–orbit coupling", "program": "dft", "known_error": "In our tests on 11 semiconductors with no atom heavier than tellurium, r²SCAN's split-off energies were typically 5% under the measured ones (in Carrier and Wei, arXiv:cond-mat/0403409), while its gaps are usually too narrow, and its spin splittings have had only one test against measurement (Sakano et al., arXiv:1205.3005)."}, "notes": ["The bands, and so the gap, were made self-consistent with spin–orbit coupling, with no atom moved.", "The crystal has an inversion, which with time reversal keeps every level twofold, so no band's spins are split.", "Coordinates of k are in the reciprocal axes of the conventional cell.", "The remaining notes are on the crystal's structure and ground state.", "In a wide-gap oxide of Ti, V, Nb, Ta, Mo or W, the gap in r²SCAN+rVV10 is typically 0 to 15% below the measured edge of absorption, by our tests."], "values": {"r²SCAN_gap_without_the_coupling_eV": 4.1, "r²SCAN_gap_with_the_coupling_eV": 4.08, "valence_top_at": "zone-boundary point k = (0, 0.5, 0)", "conduction_bottom_at": "zone-boundary point k = (0, 0.5, 0)", "valence_spin_splitting_meV": 0, "valence_spin_splitting_coefficient_α_eV_Å": 0, "conduction_spin_splitting_meV": 0, "conduction_spin_splitting_coefficient_α_eV_Å": 0}, "structure": {"cell": {"a": 5.57, "b": 5.108, "c": 14.696, "beta": 106.13}, "sites": [["Rb", "2e", 0, 0.1635, 0.25], ["Mo", "4g", 0.358, 0.2568, 0.6069], ["O", "4g", 0.2466, 0.3821, 0.4993], ["F", "2f", 0.5, 0.9017, 0.25], ["F", "4g", 0.11, 0.369, 0.6618], ["F", "4g", 0.1956, 0.0661, 0.0892], ["F", "4g", 0.3571, 0.0903, 0.9068], ["F", "4g", 0.444, 0.4627, 0.3361]], "relaxed_in": "r²SCAN+rVV10", "starting_structure": "a guess, made by putting other elements into another crystal's structure, and relaxing or resizing it with learned potentials"}, "ground_state": {"method": "r²SCAN+rVV10", "program": "dft", "energy_above_hull_meV_per_atom": 0, "magnetic_order": "none"}, "notes_on_the_results": {"notes": ["Without the coupling, neither edge is a threefold level that lies clear of the other bands, so no split-off energy is given."]}, "run_times": {"this_property": ["r²SCAN single point (28 atoms, 24 k-points): 28 s on 4 vCPUs (Intel Xeon).", "r²SCAN single point (28 atoms, 100 k-points): 6 s on 16 vCPUs (AMD EPYC).", "r²SCAN single point with band energies, 2 runs (28 atoms, 24 k-points): 21 s (bands at 81 k-points) and 21 s (bands at 16 k-points) on 16 vCPUs (Intel Xeon).", "r²SCAN+SOC single point with band energies (28 atoms, 24 k-points, with a search for the band edges over many further k-points): 15 s on 16 vCPUs (AMD EPYC).", "Together these used 19 vCPU-minutes."]}}